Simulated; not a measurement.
{"formula": "SrAg2SnSe4", "space_group": "I222", "property": "Seebeck coefficient against doping and temperature", "of": {"carriers": "electrons"}, "method": {"name": "Boltzmann equation at a constant relaxation time, on r²SCAN's bands with spin–orbit coupling and without rVV10", "program": "The DFT code and BoltzTraP2 26.3.1", "known_error": "In our tests on 18 doped crystals with gaps under 1 eV in r²SCAN, it missed 76 measured coefficients by 24 μV/K in the median, and nine in ten by under 100."}, "notes": ["BoltzTraP2 interpolated the bands from 146 k-points that symmetry leaves distinct, and misses further points near the edges by about 1 meV.", "Each mass is that of one parabolic band with as many electrons and the same conductivity or Seebeck coefficient. Those are of the electrons alone, and count the undoped crystal's own among them.", "The values without an axis are for grains of all orientations side by side.", "While one sign of carrier conducts, the coefficient depends on how the relaxation time changes with energy, and not on its length. The second set of values has scattering in proportion to the density of states, which in doped crystals missed measurements by more, nearly always falling short, and sometimes had the wrong sign.", "Doping only moves the Fermi level in the static crystal's bands, which is crude at 10²¹ per cm³. Phonon drag and polarons are left out, and whether the crystal can be so doped or so heated isn't calculated.", "The remaining notes are on the crystal's structure and ground state.", "r²SCAN+rVV10 puts Cu's and Ag's filled d levels too high, so such a compound's gap is typically 0.6 to 1.1 eV too narrow, and can close."], "caution": "Some of these results are doubtful; see the notes after them.", "values": {"net_doping_per_cm3": [1e+18, 1e+19, 1e+20, 1e+21], "seebeck_coefficient_microvolt_per_K": {"300 K": [-321, -150, -43, -57], "600 K": [-89, -214, -104, -82], "900 K": [-7, -122, -166, -96]}, "seebeck_coefficient_with_scattering_by_density_of_states_microvolt_per_K": {"300 K": [-271, -106, -7, 53], "600 K": [-123, -160, -25, 86], "900 K": [-35, -97, -61, 66]}, "seebeck_coefficient_by_axis_microvolt_per_K": {"a": {"300 K": [-324, -152, -45, -54], "600 K": [-132, -222, -106, -77], "900 K": [-54, -156, -168, -91]}, "b": {"300 K": [-314, -147, -37, -60], "600 K": [6, -194, -93, -86], "900 K": [88, -35, -151, -99]}, "c": {"300 K": [-323, -150, -46, -62], "600 K": [-156, -224, -113, -91], "900 K": [-84, -179, -180, -105]}}, "conductivity_over_relaxation_time_1e18_per_ohm_m_s": {"300 K": [0.1, 0.99, 7.9, 34], "600 K": [0.36, 0.95, 6.9, 29], "900 K": [1.1, 1.3, 5.3, 24]}, "conductivity_over_relaxation_time_by_axis_1e18_per_ohm_m_s": {"a": {"300 K": [0.16, 1.5, 13, 56], "600 K": [0.51, 1.5, 11, 46], "900 K": [1.6, 1.9, 8.4, 37]}, "b": {"300 K": [0.093, 0.87, 6.2, 22], "600 K": [0.37, 0.81, 5.4, 19], "900 K": [1.2, 1.2, 4.1, 17]}, "c": {"300 K": [0.062, 0.59, 4.8, 24], "600 K": [0.19, 0.56, 4.3, 21], "900 K": [0.58, 0.72, 3.4, 17]}}, "undoped_seebeck_coefficient_microvolt_per_K": {"300 K": -47, "600 K": -21, "900 K": 8}, "undoped_seebeck_coefficient_with_scattering_by_density_of_states_microvolt_per_K": {"300 K": -146, "600 K": -79, "900 K": -26}, "undoped_seebeck_coefficient_by_axis_microvolt_per_K": {"a": {"300 K": -108, "600 K": -70, "900 K": -39}, "b": {"300 K": 78, "600 K": 78, "900 K": 101}, "c": {"300 K": -150, "600 K": -98, "900 K": -69}}, "undoped_conductivity_over_relaxation_time_1e18_per_ohm_m_s": {"300 K": 0.019, "600 K": 0.34, "900 K": 1.1}, "undoped_conductivity_over_relaxation_time_by_axis_1e18_per_ohm_m_s": {"a": {"300 K": 0.026, "600 K": 0.47, "900 K": 1.6}, "b": {"300 K": 0.021, "600 K": 0.37, "900 K": 1.3}, "c": {"300 K": 0.0095, "600 K": 0.17, "900 K": 0.57}}, "undoped_carriers_of_each_sign_per_cm3": {"300 K": 1e+17, "600 K": 2e+18, "900 K": 8.2e+18}, "fermi_level_above_the_conduction_band_bottom_eV": {"300 K": [-0.03, 0.05, 0.24, 0.46], "600 K": [-0.07, 0.01, 0.21, 0.43], "900 K": [-0.09, -0.04, 0.14, 0.39]}, "conductivity_mass_in_electron_masses": {"300 K": [0.27, 0.28, 0.36, 0.83], "600 K": [0.31, 0.31, 0.41, 0.99], "900 K": [0.42, 0.43, 0.54, 1.2]}, "seebeck_mass_in_electron_masses": {"300 K": [0.28, 0.28, 0.31, 1.9], "600 K": [0.3, 0.31, 0.41, 1.4], "900 K": [0.4, 0.41, 0.53, 1.1]}, "highest_power_factor_over_relaxation_time_1e10_W_per_m_K2_s": {"300 K": 11, "600 K": 19, "900 K": 23}, "doping_at_that_power_factor_per_cm3": {"300 K": 9e+20, "600 K": 9e+20, "900 K": 7e+20}, "seebeck_coefficient_at_that_power_factor_microvolt_per_K": {"300 K": -59, "600 K": -85, "900 K": -109}, "with_a_coefficient_of_at_least_100_microvolt_per_K": {"highest_power_factor_over_relaxation_time_1e10_W_per_m_K2_s": {"300 K": 2.2, "600 K": 7.8}, "doping_at_that_power_factor_per_cm3": {"300 K": 1e+19, "600 K": 1e+20}, "seebeck_coefficient_at_that_power_factor_microvolt_per_K": {"300 K": -135, "600 K": -101}}, "gap_of_these_bands_eV": 0.2}, "structure": {"cell": {"a": 7.175, "b": 7.374, "c": 8.004}, "sites": [["Ag", "4i", 0, 0, 0.316], ["Sr", "2b", 0.5, 0, 0], ["Sn", "2d", 0, 0.5, 0], ["Se", "8k", 0.2046, 0.2999, 0.1806]], "relaxed_in": "r²SCAN+rVV10", "starting_structure": "a calculated one, made by putting other elements into a structure from the Materials Project or the Crystallography Open Database and relaxing it with the learned potential PET-OMat"}, "ground_state": {"method": "r²SCAN+rVV10", "program": "dft", "energy_above_hull_meV_per_atom": 10, "magnetic_order": "none"}, "notes_on_the_results": {"notes": ["The undoped crystal's own electrons and holes change the coefficient by 10 μV/K or more up to 10¹⁹ per cm³ at 600 K and up to 10¹⁹ at 900 K, and the second set's often at heavier doping and lower temperature too. Those values hang on the gap, and on giving electrons and holes the same relaxation time. r²SCAN usually makes a gap too narrow. HSE06 gives these bands a gap of 0.62 eV.", "The bands have a gap of 0.20 eV, against a gap of 0.20 eV without spin–orbit coupling.", "Within 0.3 eV of their bottom, the conduction bands have minima at Γ (one valley).", "The undoped values hang on the gap, and the coefficient above all on the assumption that electrons and holes have the same relaxation time. At 900 K the two sets disagree even in its sign, so the bands alone don't settle it.", "The highest power factor is sought among the dopings of 10¹⁷ to 10²¹ per cm³ that give the coefficient the carriers' own sign, and leave the Fermi level within 0.5 eV of the gap. At 300 and 600 K its coefficient is under 100 μV/K in size, so the carriers' own conduction of heat would leave a poor thermoelectric."]}, "run_times": {"this_property": ["r²SCAN single point, 2 runs (8 atoms): 11 s (45 k-points) and 24 s (192 k-points) on 4 vCPUs (AMD EPYC).", "r²SCAN single point with band energies, 2 runs (8 atoms, 108 k-points): 13 s (bands at 8 k-points) and 43 s (bands at 95 k-points) on 4 vCPUs (AMD EPYC).", "r²SCAN+SOC single point with band energies, 4 runs (8 atoms, 96 k-points): from 16 s (bands at 14 k-points) to 45 s (bands at 74 k-points) on 16 vCPUs (AMD EPYC), summing to 1.8 min.", "BoltzTraP2, band interpolation and Boltzmann transport (8 atoms, 6 bands, 146 irreducible k-points): 9 s on 4 vCPUs (AMD EPYC).", "BoltzTraP2, band interpolation and search for valleys (8 atoms, 6 bands, 146 irreducible k-points): 8 s on 4 vCPUs (AMD EPYC).", "Together these used 35 vCPU-minutes."]}}